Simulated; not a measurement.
{"formula": "MnPdTe3", "space_group": "Pm", "property": "relaxed structure and formation energy", "method": {"name": "r²SCAN+rVV10", "program": "dft"}, "notes": ["A learned potential took the relaxation's first steps, and DFT finished it. No distortion of lower symmetry was looked for, except any that an order of spins or orbitals brings, so the crystal may be unstable against one.", "The values with spin–orbit coupling rest on a further run, with no atom moved and the spins started along c. All the others leave it out.", "The hull is built from a list of measured and predicted phases of these elements, in the same method. Most of those were relaxed by a learned potential and then loosely by DFT, which in a few left the potential's cell as it was.", "In our tests the cohesive energies of 22 transition metals missed by 0.4 eV per atom on average, and a compound carries its elements' errors in proportion.", "The states at the Fermi level are averaged over about 0.1 eV.", "A label such as Te1 counts that element's sites, in the structure's order.", "Our list of phases has no other structure of this formula, so none was compared.", "r²SCAN+rVV10 can give a metal moments that are too large, or that the real one lacks, and can choose the wrong order."], "structure": {"cell": {"a": 5.535, "b": 3.946, "c": 6.31, "beta": 112.13}, "sites": [["Mn", "1a", 0, 0, 0], ["Pd", "1b", 0.4175, 0.5, 0.2954], ["Te", "1a", 0.21, 0, 0.4521], ["Te", "1a", 0.5186, 0, 0.0552], ["Te", "1b", 0.8617, 0.5, 0.6878]], "relaxed_in": "r²SCAN+rVV10", "before_relaxation": {"source": "a calculated one from the Alexandria database", "space_group": "Pm", "cell": {"a": 5.526, "b": 3.972, "c": 6.343, "beta": 112.96}, "sites": [["Mn", "1a", 0, 0, 0], ["Pd", "1b", 0.4115, 0.5, 0.2904], ["Te", "1a", 0.2022, 0, 0.4482], ["Te", "1a", 0.517, 0, 0.0517], ["Te", "1b", 0.8622, 0.5, 0.6951]]}}, "values": {"formation_energy_eV_per_atom": -0.293, "energy_above_hull_meV_per_atom": 144, "cohesive_energy_eV_per_atom": 3.38, "band_gap_eV": 0.0, "states_at_fermi_level_per_eV_per_atom": 0.41, "unenhanced_sommerfeld_coefficient_mJ_per_K2_per_mol_of_atoms": 0.97, "density_g_per_cm3": 7.08, "volume_Å3_per_atom": 25.53, "magnetic_order": "ferromagnetic", "kind_of_order_is_decided_in_this_method": true, "net_moment_μB_per_formula_unit": 3.36, "formation_energy_with_spin_orbit_eV_per_atom": -0.29, "band_gap_with_spin_orbit_eV": 0.0, "states_at_fermi_level_with_spin_orbit_per_eV_per_atom": 0.42, "dimensions_of_bonding": 3, "is_polar": true, "nearest_neighbours_Å": {"Mn–Te": 2.64, "Pd–Te": 2.65}, "neighbours": {"Mn": "5 Te at 2.64 to 2.81 Å and 2 Pd at 3.08 Å", "Pd": "5 Te (2 at 2.65, 2 at 2.67 and 1 at 2.75 Å) and 2 Mn at 3.08 Å", "Te1": "1 Mn at 2.64 Å and 2 Pd at 2.65 Å", "Te2": "2 Pd at 2.67 Å and 2 Mn at 2.76 and 2.81 Å", "Te3": "2 Mn at 2.69 Å and 1 Pd at 2.75 Å"}, "shortest_distances_of_other_pairs_Å": {"Mn–Mn": 3.95, "Pd–Pd": 3.95}, "lowest_mixture_of_other_formulas": [{"formula": "PdTe2", "space_group": "P-3m1", "share_of_atoms": 0.6, "formation_energy_eV_per_atom": -0.349, "structure_is_from": "the Materials Project"}, {"formula": "MnTe", "space_group": "P4/nmm", "share_of_atoms": 0.4, "formation_energy_eV_per_atom": -0.568, "structure_is_from": "our own calculations"}], "energy_above_that_mixture_meV_per_atom": 144}, "notes_on_the_results": {"notes": ["Through its 5 Te, Mn shares edges with 2 Pd, and corners with 4 Mn (Mn–Te–Mn 94 to 167°) and 4 Pd. Through its 5 Te, Pd shares edges with 2 Mn and 2 Pd, and corners with 4 Mn.", "The formation energy is relative to antiferromagnetic δ-Mn (lower in r²SCAN+rVV10 than its usual form), fcc Pd (ferromagnetic in r²SCAN+rVV10, unlike the real metal; the moments lower that metal by about 10 meV per Pd atom) and trigonal Te.", "The MnTe in the mixture lies 12 meV per atom below its usual form, which is in space group P6_3/mmc (COD 1537607)."], "on_the_method": {"known_error": "On compounds with a large volume per atom in our tests, it missed measured formation enthalpies by 0.06 eV per atom and volumes by 1.7% on average. Its competing phases and elements may have used any of our builds. Put on one zero, their energies agreed within 0.13 meV per atom in nine of ten, but about one magnetic run in fifty ended in another state."}}, "run_times": {"relaxation_and_ground_state": ["The learned potential PET-OMat, first guess at the structure, which DFT may not use (5 atoms): 10 s on 4 vCPUs (AMD EPYC).", "r²SCAN+rVV10 single point, 2 runs (spin-polarised): 15 s (5 atoms, 72 k-points) and 20 s (10 atoms, 32 k-points) on 4 vCPUs (Intel Xeon).", "r²SCAN+rVV10 single point, 16 runs (spin-polarised): from 10 s (5 atoms, 360 k-points, light settings) to 65 s (20 atoms, 96 k-points, light settings) on 16 vCPUs (Intel Xeon), summing to 6.8 min.", "r²SCAN+rVV10 relaxation, 3 runs (spin-polarised): from 38 s (5 atoms, 300 k-points, 7 steps) to 58 s (10 atoms, 150 k-points, 6 steps) on 16 vCPUs (Intel Xeon), summing to 2.4 min.", "r²SCAN+rVV10 single point with band energies (5 atoms, 672 k-points, bands at 452 k-points, spin-polarised): 45 s on 16 vCPUs (Intel Xeon).", "r²SCAN+rVV10 single point with density of states (5 atoms, 150 k-points, 1,200-point k-mesh for the density of states, spin-polarised): 33 s on 16 vCPUs (Intel Xeon).", "r²SCAN+rVV10+SOC single point with density of states (5 atoms, 150 k-points, 1,200-point k-mesh for the density of states): 2.4 min on 16 vCPUs (Intel Xeon).", "Together these used 3.5 vCPU-hours."]}}